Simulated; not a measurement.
{"formula": "LaAgAl2Si", "space_group": "Imm2", "property": "optical response and colour of a metal", "method": {"name": "r²SCAN", "program": "dft", "known_error": "In our tests on 21 metals, its reflectance near 633 nm missed the measured one by 4 percentage points in the median, but by 19 to 28 in copper, TiN and AuAl₂, and in an earlier test by 38 in VN."}, "notes": ["The spectrum is that of independent particles, without local fields or spin–orbit coupling. The free electrons' damping isn't calculated, but taken as 0.1 eV. The transitions between bands are smeared by 0.1 eV, and their lifetimes, which would smooth peaks and dips, are left out.", "A reflectance is a flat surface's at normal incidence, and the colour is that of its mirror reflection in daylight. They and ε are means over polarisations. The film is free-standing and has that mean ε, and the sunlight is AM1.5G. The sphere is far smaller than the wavelength, and a value for a range is a mean over photon energy. The dip is the lowest clear local minimum from 390 to 750 nm, and its place is only rough.", "r²SCAN puts the filled d bands of Ag too high, so any transitions from them begin too low, in a true metal by some tenths of an eV. r²SCAN misplaces the f levels of La, so the transitions from or to them are unreliable.", "The lowest plasmon is taken as the first energy at which ε₁ rises through zero with an ε₂ under 2, or under 5 if that zero is sharp. The strongest peak of energy loss can lie far higher. Over 8 eV ε₁ often grazes zero, so the plasmon can be many eV wide, and another zero could have counted. Its energy hasn't been tested against measurement."], "values": {"unscreened_plasma_energy_of_free_electrons_eV": 2.87, "least_unscreened_plasma_energy_over_polarisations_eV": 2.75, "polarisation_of_plasmon_and_onset": "none, as they are those of the mean ε", "lowest_plasmon_eV": 14.0, "interband_onset_eV": null, "reflectance_percent": {"450 nm": 54, "550 nm": 51, "633 nm": 49, "650 nm": 51}, "permittivity_at_633_nm": {"ε1": 2.7, "ε2": 18}, "dip_in_reflectance": {"wavelength_nm": 610, "reflectance_percent": 48}, "interband_ε2": {"0.5 eV": 71, "0.75 eV": 50, "1 eV": 31, "1.25 eV": 29, "1.5 eV": 28, "2 eV": 17, "3 eV": 18, "5 eV": 8.0}, "colour_CIELAB": {"L*": 77, "a*": -2, "b*": -3, "C*": 4}, "sunlight_absorbed_by_an_opaque_piece_percent": 43, "daylight_through_a_10_nm_film_percent": 22, "width_of_hyperbolic_range_eV": 0.0, "absorption_of_a_small_sphere_in_water_um2_per_um3": {"400 to 700 nm": 12, "700 to 1350 nm": 5.1}, "mean_interband_ε2_from_800_to_2500_nm": 39}, "structure": {"cell": {"a": 4.261, "b": 4.337, "c": 10.921}, "sites": [["La", "2a", 0, 0, 0], ["Ag", "2b", 0, 0.5, 0.2538], ["Al", "2a", 0, 0, 0.619], ["Al", "2b", 0, 0.5, 0.7569], ["Si", "2a", 0, 0, 0.3939]], "relaxed_in": "r²SCAN", "starting_structure": "a calculated one from the Alexandria database"}, "ground_state": {"method": "r²SCAN", "program": "dft", "energy_above_hull_meV_per_atom": 29, "magnetic_order": "none"}, "notes_on_the_results": {"notes": ["The free electrons' plasma energy is 2.87 eV (2.9 along a, 2.9 along b and 2.8 along c). The mean ε₁ first rises through zero at 1.03 eV, but with an ε₂ of 31 that is too damped to count as a plasmon. The lowest zero that is sharp, or has little loss, is the plasmon at 14.00 eV.", "The mean ε₂ of the transitions between bands is already over 1 at 0.3 eV, the lowest energy that is looked at, so no onset is given. A clear window, in which it stays under 1 just above the plasmon, is looked for only where the plasmon lies under 5 eV.", "At 633 nm, depending on the polarisation, it reflects 49% along a, 48% along b and 51% along c, a contrast of 4 points by the unrounded values.", "The absorption of a small sphere of it in water has no strong, clear peak between 0.5 and 5 eV, but rises to 67 μm² per μm³ by 5 eV. The sphere's plasmon needs ε₁ near −3.5 and a small ε₂.", "From 0.86 eV to 1.82 eV, ε₁ is negative for one polarisation and positive for another, and that is the widest of several such stretches. But to count as hyperbolic it has to be larger in size than ε₂ in both, and no such range is 0.05 eV wide. Within that stretch it comes nearest at 0.98 eV, where ε is −3.6 + 33i along a, −8.4 + 37i along b and 6.3 + 26i along c.", "The remaining notes are on the crystal's structure and ground state.", "The crystal lies 29 meV per atom above another structure of this formula, one built by analogy with a form of LaPtAl₂Si, in space group I4mm."]}, "run_times": {"this_property": ["r²SCAN single point with independent-particle optics (5 atoms, 576 k-points, 63 bands, k·p interpolation between the k-points): 56 s on 4 vCPUs (Intel Xeon)."]}}